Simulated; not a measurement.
{"formula": "LiBa4Ga5Se12", "space_group": "P-42_1c", "property": "the gap, split-off energies, and Rashba and valley splittings of an insulator", "method": {"name": "a study of the band edges with spin–orbit coupling, starting from the crystal as relaxed in r²SCAN+rVV10", "program": "dft", "settings": {"functional": "r2SCAN"}, "run_in": "r²SCAN with spin–orbit coupling", "as_run": ["The DFT code calculated the crystal again in r²SCAN with spin–orbit coupling, self-consistently and with no atom moved."], "in_general": "The DFT code finds the band edges self-consistently with spin–orbit coupling, on the ground state's structure. A Rashba or other linear coefficient is half the slope at which the spins' branches part, from where time reversal joins them. In r²SCAN, split-off energies lie typically 5% under the measurements in Carrier and Wei (arXiv:cond-mat/0403409). One giant Rashba splitting matches Sakano's photoemission (arXiv:1205.3005). The gaps are too narrow. The DFT code gives the levels and spins. Our own scripts take their differences and slopes, and take the crystal field out of a split-off energy by Hopfield's model."}, "notes": ["The DFT code calculated the crystal again in r²SCAN with spin–orbit coupling, self-consistently and with no atom moved."], "caution": "Some of these results are doubtful; see the notes after them.", "structure": {"cell": {"a": 13.612, "c": 6.525}, "sites": [["Li", "2a", 0, 0, 0], ["Ba", "8e", 0.0209, 0.3062, 0.0498], ["Ga", "2b", 0, 0, 0.5], ["Ga", "8e", 0.1431, 0.7557, 0.5527], ["Se", "8e", 0.0136, 0.6418, 0.5485], ["Se", "8e", 0.095, 0.9032, 0.7355], ["Se", "8e", 0.197, 0.7938, 0.2099]], "relaxed_in": "r²SCAN+rVV10", "starting_structure": "a measured one from the Crystallography Open Database"}, "values": {"band_gap_with_spin–orbit_coupling_in_r²SCAN_in_eV": 2.35, "split-off_energy_of_the_valence_edge_in_r²SCAN_in_eV": null, "spin_splitting_at_the_valence_edge_in_r²SCAN_in_meV": 0, "linear_coefficient_of_the_valence_edge's_spin_splitting_in_r²SCAN_in_eV_Å": 0.03, "share_of_Rashba's_pattern_in_the_valence_edge's_spins_in_r²SCAN_in_%": 0, "share_of_the_valence_edge's_spins_on_one_axis_in_r²SCAN_in_%": null, "overall_share_of_the_valence_edge's_spins_on_one_axis_in_r²SCAN_in_%": null, "split-off_energy_of_the_conduction_edge_in_r²SCAN_in_eV": null, "spin_splitting_at_the_conduction_edge_in_r²SCAN_in_meV": 0, "linear_coefficient_of_the_conduction_edge's_spin_splitting_in_r²SCAN_in_eV_Å": 0.03, "share_of_Rashba's_pattern_in_the_conduction_edge's_spins_in_r²SCAN_in_%": 0, "share_of_the_conduction_edge's_spins_on_one_axis_in_r²SCAN_in_%": null, "overall_share_of_the_conduction_edge's_spins_on_one_axis_in_r²SCAN_in_%": null, "valley_splitting_of_the_valence_edge_in_r²SCAN_in_meV": 0}, "notes_on_the_results": {"notes": ["Band gap with the coupling: 2.35 eV, direct, at Γ, against 2.46 eV without it.", "Without the coupling, the valence edge at Γ has three levels within 80 meV. With it, the second pair of levels there lies 23 meV lower than the first, and the third 268 meV lower. The closest fit to one threefold level has a split-off energy of 246 meV. That doesn't count as a value, since without the coupling another level lies only 84 meV beyond them, and may be among those pairs.", "Without the coupling, the conduction edge isn't a threefold level that lies clear of the other bands, so it gets no split-off energy.", "Spins at the valence edge: the band's two branches lie within 1 meV of each other. Near Γ they have no splitting that is linear in k, or one with a coefficient under 0.05 eV Å. The fit gives about 0.031, which is too small for this tool to resolve.", "Spins at the conduction edge: the band's two branches lie within 1 meV of each other. Near Γ they have no splitting that is linear in k, or one with a coefficient under 0.05 eV Å. The fit gives about 0.030, which is too small for this tool to resolve."]}, "run_times": {"this_calculation": ["r²SCAN single point (44 atoms, 8 k-points): 2.0 min on 4 vCPUs (Intel Xeon).", "r²SCAN single point (44 atoms, 32 k-points): 30 s on 16 vCPUs (AMD EPYC).", "r²SCAN single point with band energies, 2 runs (44 atoms, 8 k-points): 21 s (bands at 5 k-points) and 77 s (bands at 46 k-points) on 16 vCPUs (AMD EPYC).", "r²SCAN+SOC single point with band energies (44 atoms, 8 k-points, with a search for the band edges over many further k-points): 11 min on 16 vCPUs (AMD EPYC).", "Together these used 3.6 vCPU-hours."]}}